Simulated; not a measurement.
{"formula": "BaAuSn2", "space_group": "C2/c", "property": "Mössbauer parameters", "of": {"nucleus": "119Sn"}, "method": {"name": "r²SCAN", "program": "dft", "known_error": "In our tests its isomer shifts missed 27 measured ones by 0.12 mm/s on average, and its splittings were typically a quarter off, and too large for tin(II)."}, "notes": ["The parameters are for atoms at rest. Velocities are for the γ ray of 23.87 keV. The splitting has the sign of eQVzz, for the excited level's tabulated quadrupole moment Q of −132 mb (Stone, IAEA, INDC(NDS)-0833, 2021).", "The isomer shift is against CaSnO₃ or SnO₂, from the density at the nucleus by a straight line that is fitted to the measured shifts of 27 sites. How well it ranks similar crystals hasn't been tested.", "Spin–orbit coupling is left out, which can move the gradients at and beside Au and Sn. In our tests it moved some heavy elements' by next to nothing, and Bi's in Bi₂Se₃ by over half."], "structure": {"cell": {"a": 6.712, "b": 11.867, "c": 6.494, "beta": 114.47}, "sites": [["Ba", "4e", 0, 0.1159, 0.25], ["Au", "4e", 0, 0.7868, 0.25], ["Sn", "8f", 0.0923, 0.3851, 0.0748]], "relaxed_in": "r²SCAN", "starting_structure": "a calculated one from the Alexandria database"}, "values": {"sites": {"Sn": {"isomer_shift_mm_per_s": 2.14, "quadrupole_splitting_mm_per_s": 1.12, "Vzz_1e21_V_per_m2": -12.7, "asymmetry": 0.63, "Vzz_axis": "at 54° to its shortest bond (to Au)"}}}, "ground_state": {"method": "r²SCAN", "program": "dft", "energy_above_hull_meV_per_atom": 49, "magnetic_order": "none"}, "notes_on_the_results": {"notes": ["By Löwdin's projections, Sn's valence shell holds 1.48 s and 2.77 p electrons, of which the p orbital along the axis of Vzz holds 1.06 electrons, and the two across it 0.86 each on average. These counts move charge from anions to cations, so they compare only between sites with like neighbours, and to about 0.03 electron. In our tests such counts followed large changes of a gradient, but not always those of about 10%. In a few test crystals an s electron was worth about +3.6 mm/s of shift, and a p electron −0.4.", "The remaining notes are on the crystal's structure and ground state.", "The crystal lies 49 meV per atom above another structure of this formula, one built by analogy with a form of BaCuSn₂, in space group Cmcm."]}, "run_times": {"this_property": ["r²SCAN single point with electric field gradients, 2 runs (8 atoms): 15 s (864 k-points) and 37 s (1,872 k-points) on 16 vCPUs (Intel Xeon).", "r²SCAN single point (8 atoms, 420 k-points): 24 s on 16 vCPUs (Intel Xeon).", "Together these used 20 vCPU-minutes."]}}